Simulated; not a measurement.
{"capacitor": "A film of polar (Pca2₁) Hf₀.₅Zr₀.₅O₂ (001), 8 cation planes thick, at the polar bulk's lattice, between Mo(110) electrodes, with Si in place of all the outermost cations at the top face", "model": "It's a periodic stack at 0 K, which starts as one domain with abrupt, coherent interfaces, though the search may move their outermost anions. One slab of the electrode joins the film's top to the next image's bottom, which shorts the capacitor. The cell's area is 79.2 Å², each plane has 6 of the film's cations, and the electrodes are strained onto it. The alloy is one ordered arrangement, with the same composition in every layer, so its gap can differ from a random alloy's. Unless a change is named, the film starts stoichiometric, with each face ending in half of a plane of O, one for each outermost cation. Polarisation is counted from the cubic fluorite's, with every O kept between its two planes of cations.", "method": "Plane-wave PAW DFT in VASP 6.6.1 at 520 eV, with 2 irreducible k-points, Gaussian smearing of 0.15 eV and no spin. For each face the learned potential PET-MAD proposed structures, from a basin-hopping search of the registry and the outermost atoms' places, at one orientation of the electrode. Where it found several low ones, they were ranked by three DFT steps each, in a film of 6 cation planes whose middle was held as in the bulk. The whole stack's atoms and its third cell vector were then relaxed in r²SCAN+rVV10, with PET-MAD proposing the steps. Every other method is a single point on that structure. A barrier is the distance from the Fermi level to the film's band edge, extrapolated to its outermost cations along the straight line of the electrostatic potential at its middle's atoms, whose slope is the field. In a polar (001) fluorite that line is fitted with a tail from each face, which falls to 31% a plane, so its field is the one that the middle would have without the faces' distortions. r²SCAN+rVV10's edges are those of a crystal that repeats the film's middle, on a Γ-centred mesh and without spin–orbit coupling. Each other method's edges are those, moved by its difference from r²SCAN+rVV10 in the bulk. r²SCAN+rVV10, PBEsol, LDA and RPBE, whose gaps are too small, are each self-consistent in the whole stack, as is TASK, whose gap is wider. The values with HSE06's edges keep r²SCAN+rVV10's potential and Fermi level in the stack. The polarisation is the Berry phase of the crystal that repeats the middle, and the displacement field adds the electrons' response to the film's field, by PBEsol's optical permittivity. A layer's offset is null where it lacks a fifth or more of the bulk's anions. A contact is a pair within 1.2 times the sum of its covalent radii, and isn't a bond where anions lie between two metals.", "known_errors": "These ideal interfaces miss our marks against measured ones, which are rough, oxidised and full of defects. Our 52 barriers with HSE06's edges are a mean of 0.6 eV (28%) off, counting three that we couldn't calculate as wholly wrong, and their changes between electrodes 0.47 eV (94%), with 71% of signs right. In GaN the Fermi level always came out too near the valence band, by up to 1.2 eV. In our own tests, HSE06 in the whole stack differed from its edges alone by a mean of 0.15 eV, and by up to 0.7 (25%). An electrode twice as thick moved two stacks' barriers by up to 0.07 eV (3%), and Quantum ESPRESSO matched VASP's PBEsol barriers to a mean of 0.01 eV (under 1%). The barriers' changes on switching also miss our mark. Eight are a mean of 0.7 eV (130%) from measured ones, which is worse than guessing no change. SrRuO₃'s screening length on BaTiO₃ is 2.1 and 3.4 times two measured ones. An electrode twice as thick moved two stacks' changes by 0.05 eV (14 and 10%). The four built-in voltages that we checked against measurements were a mean of 1.3 V (about 190%) off, and two had the wrong sign. These energies have no measured values to be checked against. Faces of nearly the same energy can have very different barriers, and the search can miss a lower one. Between HfO₂, Hf₀.₅Zr₀.₅O₂ and ZrO₂ on one electrode, beyond the usual shift between those films, 30% of the barriers differed by over 0.25 eV (14% of their mean), and the worst by 2.5 eV, which can reverse the change on switching. So such a difference may come from the face that was found, and not from the film or electrode.", "numerical_checks": {"polarised_upwards": "The relaxation took 5 DFT points, and left a largest force of 0.029 eV/Å. With the faces' tails fitted, r²SCAN+rVV10's voltage across the film, as the top's barrier less the bottom's, is -0.54 V, where a plain line gives -0.67. A single point with spin ended with no moment over 0.05 µB. A finer k-mesh moves PBEsol's barriers by up to 0.034 eV (0.8% of its gap), and the voltage across the film from -0.483 to -0.452 V (by 6%).", "polarised_downwards": "The relaxation took 8 DFT points, and left a largest force of 0.020 eV/Å. With the faces' tails fitted, r²SCAN+rVV10's voltage across the film, as the top's barrier less the bottom's, is 0.25 V, where a plain line gives 0.02. A single point with spin ended with no moment over 0.05 µB. A finer k-mesh moves PBEsol's barriers by up to 0.023 eV (0.6% of its gap), and the voltage across the film from 0.255 to 0.232 V (by 9%)."}, "the_film's_bulk": {"lattice": "stress-free", "atoms_in_its_cell": 12, "that_cell's_r²SCAN+rVV10_edges_A": [5.245, 5.035, 5.057], "angles_deg": [90.0, 90.0, 90.0], "gaps_eV": {"r²SCAN+rVV10": 4.59, "PBEsol": 4.03, "LDA": 3.97, "RPBE": 4.14, "TASK": 5.33, "HSE06": 5.75}, "the_polar_phase's_r²SCAN+rVV10_polarisation_across_the_film_uC_per_cm2": 54.7, "its_PBEsol_optical_permittivity": 5.22}, "the_electrodes": {"crystal": "bcc Mo", "face": "Mo(110)", "r²SCAN+rVV10_bulk_a_b_c_A": [3.14, 3.14, 3.14], "principal_strains_to_fit_the_film_percent": [2.6, 0.7], "atomic_planes": 5, "atoms_in_its_first_plane": {"Mo": 11}}, "on_switching": {"about": "Each polarity has its own lowest interfaces, so these include any change in their bonding or registry, which a real electrode may not follow. The effective screening length is ε₀ times the barrier's change over the displacement field's, and is negative where that bonding outweighs the imperfect screening.", "the_bottom_electrode": {"electron_barrier_with_the_polarisation_pointing_away_less_towards_it_eV": {"r²SCAN+rVV10": 0.05, "PBEsol": 0.05, "LDA": 0.04, "RPBE": 0.05, "TASK": 0.04, "the_methods_agree_in_sign": "too close to tell", "PBEsol_on_a_finer_k-mesh": 0.03}, "r²SCAN+rVV10_effective_screening_length_A": 0.004}, "the_top_electrode": {"electron_barrier_with_the_polarisation_pointing_away_less_towards_it_eV": {"r²SCAN+rVV10": 0.74, "PBEsol": 0.69, "LDA": 0.72, "RPBE": 0.67, "TASK": 0.79, "the_methods_agree_in_sign": "yes", "PBEsol_on_a_finer_k-mesh": 0.65}, "r²SCAN+rVV10_effective_screening_length_A": 0.066}, "built-in_voltage_as_the_top's_electron_barrier_less_the_bottom's_interpolated_to_no_displacement_field_V": {"r²SCAN+rVV10": -0.16, "PBEsol": -0.13, "LDA": -0.14, "RPBE": -0.14, "TASK": -0.22, "the_methods_agree_in_sign": "yes"}, "mean_of_the_two_electron_barriers_upwards_less_downwards_eV": {"r²SCAN+rVV10": -0.35, "PBEsol": -0.32, "LDA": -0.34, "RPBE": -0.31, "TASK": -0.37, "the_methods_agree_in_sign": "yes"}, "energy_polarised_upwards_less_downwards_J_per_m2": {"r²SCAN+rVV10": 0.26, "PBEsol": 0.15, "LDA": 0.13, "RPBE": 0.34, "the_methods_agree_in_sign": "yes", "PBEsol_on_a_finer_k-mesh": 0.14}, "r²SCAN+rVV10_voltage_on_the_top_electrode_that_would_make_both_equally_stable_to_first_order_V": -0.26}, "what_the_change_does": {"about": "These are against the same capacitor with no change. The changed face was searched afresh, so they include any change in its reconstruction or registry, which can outweigh a small change's own effect.", "without_the_change": "It stays polar, with 98% of the bulk's polarisation across its middle.", "polarised_upwards": {"outcome": "It stays polar, with 89% of the bulk's polarisation across its middle.", "shift_of_the_top's_electron_barrier_eV": {"r²SCAN+rVV10": -0.56, "PBEsol": -0.5, "LDA": -0.52, "RPBE": -0.51, "TASK": -0.64, "the_methods_agree_in_sign": "yes"}}, "polarised_downwards": {"outcome": "It stays polar, with 95% of the bulk's polarisation across its middle.", "shift_of_the_top's_electron_barrier_eV": {"r²SCAN+rVV10": 0.1, "PBEsol": 0.12, "LDA": 0.12, "RPBE": 0.1, "TASK": 0.06, "the_methods_agree_in_sign": "yes"}}}, "polarised_upwards": {"outcome": "It stays polar, with 89% of the bulk's polarisation across its middle.", "between_the_outermost_cation_planes_A": 17.39, "barriers_at_the_bottom_and_top_eV": {"HSE06's edges on r²SCAN+rVV10's line-up": {"for_electrons": [1.9, 1.35], "for_holes": [3.85, 4.39]}, "r²SCAN+rVV10": {"for_electrons": [1.47, 0.93], "for_holes": [3.12, 3.66]}, "PBEsol": {"for_electrons": [1.24, 0.76], "for_holes": [2.78, 3.27]}, "LDA": {"for_electrons": [1.18, 0.68], "for_holes": [2.79, 3.29]}, "RPBE": {"for_electrons": [1.3, 0.82], "for_holes": [2.83, 3.32]}, "TASK": {"for_electrons": [1.78, 1.16], "for_holes": [3.54, 4.16]}, "PBEsol_on_a_finer_k-mesh": {"for_electrons": [1.24, 0.79], "for_holes": [2.78, 3.23]}}, "upward_field_in_the_film_MV_per_cm": {"r²SCAN+rVV10": -3.1, "PBEsol": -2.8, "LDA": -2.9, "RPBE": -2.8, "TASK": -3.5}, "r²SCAN+rVV10_in_the_middle": {"upward_polarisation_of_its_structure_at_no_field_uC_per_cm2": 49.0, "upward_displacement_field_uC_per_cm2": 47.5, "strain_across_the_film_percent": 0.1}, "r²SCAN+rVV10_cation_planes_from_the_bottom": {"height_A": [0.0, 2.5, 5.04, 7.58, 10.11, 12.64, 15.16, 17.39], "cations'_offset_above_their_layer's_anions_A": [null, 0.25, 0.26, 0.26, 0.27, 0.27, 0.29, null], "that_offset_in_the_bulk_A": [0.29, 0.29, 0.29, 0.29, 0.29, 0.29, 0.29, 0.29], "states_at_the_Fermi_level_per_eV_and_cation": [0.094, 0.0061, 0.00036, 3.6e-05, 0.0001, 0.00099, 0.011, 0.034], "nearest_phase_of_each_pair_of_neighbouring_layers": ["polar upwards", "polar upwards", "polar upwards", "polar upwards", "polar upwards", "polar upwards", "polar upwards, but distorted"], "cations'_mean_Bader_charge_e": [2.43, 2.67, 2.67, 2.67, 2.67, 2.67, 2.67, 2.07]}, "r²SCAN+rVV10_interfaces": {"bottom": {"outermost_cations_to_the_electrode's_first_plane_A": 2.77, "that_plane's_buckling_A": 0.29, "outermost_non-metals'_heights_beyond_those_cations_A": {"O": [1.11, 1.16, 1.19, 1.33, 1.33, 1.46]}, "contacts_from_the_film_to_the_electrode": [{"pair": "O–Mo", "per_nm2": 18.9, "shortest_and_mean_A": [2.08, 2.19]}, {"pair": "Hf–Mo", "per_nm2": 12.6, "shortest_and_mean_A": [2.92, 3.4]}, {"pair": "Zr–Mo", "per_nm2": 13.9, "shortest_and_mean_A": [2.93, 3.39]}], "Bader_charge_of_the_electrode's_nearer_half_e_per_nm2": 2.96, "outermost_non-metals'_mean_Bader_charges_e": {"O": -1.25}, "search": "PET-MAD relaxed 192 structures, and DFT tried 4. In J/m² over the chosen one they had 0.00, 0.04, 0.14, 0.15 in r²SCAN+rVV10, roughly, and 0.00, 0.05, 0.10, 0.11 on PET-MAD."}, "top": {"outermost_cations_to_the_electrode's_first_plane_A": 2.37, "that_plane's_buckling_A": 0.36, "outermost_non-metals'_heights_beyond_those_cations_A": {"O": [0.1, 0.25, 0.94, 1.09, 1.1, 1.23]}, "contacts_from_the_film_to_the_electrode": [{"pair": "O–Mo", "per_nm2": 17.7, "shortest_and_mean_A": [1.99, 2.17]}, {"pair": "Si–Mo", "per_nm2": 16.4, "shortest_and_mean_A": [2.39, 2.77]}], "the_film_is_reconstructed_here": "Its outermost cations lie up to 1.3 Å from the bulk's sites, and its atoms under the outermost cations lie up to 0.6 Å from the bulk's sites.", "this_face_has_reacted": "The electrode took 1 of the film's O in each cell, against 6 of its cations in a plane.", "Bader_charge_of_the_electrode's_nearer_half_e_per_nm2": 4.7, "outermost_non-metals'_mean_Bader_charges_e": {"O": -1.37}, "search": "PET-MAD relaxed 192 structures, and DFT tried 4. In J/m² over the chosen one they had 0.11, 0.00, 0.19, 0.13 in r²SCAN+rVV10, roughly, and -0.04, 0.00, 0.02, 0.06 on PET-MAD."}}, "r²SCAN+rVV10_structure": {"formula": "O96Hf21Zr21Si6Mo55", "cell_A": [[5.245, 0.0, 0.0], [0.005, 15.105, 0.0], [-0.157, 2.854, 31.225]], "only_these_atoms_are_printed": "those from 0.7 Å inside the outermost cations' planes to 3.7 Å outside", "atoms_x_y_z_A": "Mo 3.41 13.16 -2.92; Mo 0.67 14.68 -2.90; Mo 2.11 6.35 -2.88; Mo 3.88 10.60 -2.83; Mo 4.92 5.04 -2.82; Mo 2.43 3.53 -2.73; Mo 0.97 11.86 -2.71; Mo 1.53 9.30 -2.71; Mo 3.00 0.81 -2.67; Mo 4.37 7.66 -2.66; Mo 5.18 2.12 -2.63; O 1.34 5.00 -1.46; O 4.14 3.72 -1.33; O 3.39 9.18 -1.33; O 0.71 13.44 -1.19; O 3.31 14.32 -1.16; O 0.63 8.32 -1.11; Hf 5.06 14.99 -0.05; Zr 2.45 7.65 -0.03; Zr 2.43 12.70 -0.03; Hf 5.08 10.00 -0.01; Zr 2.59 2.53 0.02; Hf 5.13 5.00 0.10; O 0.81 1.58 0.65; Si 0.20 12.65 17.09; Si 0.31 7.92 17.14; Si 2.83 15.01 17.28; Si 2.74 4.75 17.33; Si 2.88 10.66 17.42; O 1.80 11.95 17.49; O 4.47 11.35 17.64; Si 4.23 2.76 18.06; O 0.31 6.67 18.33; O 0.25 9.07 18.48; O 2.91 7.77 18.49; O 0.24 13.38 18.61; Mo 3.19 0.96 19.54; Mo 2.10 9.36 19.60; Mo 2.73 3.85 19.70; Mo 4.37 10.56 19.74; Mo 1.62 12.06 19.75; Mo 2.16 6.44 19.76; Mo 5.08 5.06 19.81; Mo 4.55 7.85 19.83; Mo 0.96 14.89 19.84; Mo 0.46 2.39 19.89; Mo 3.79 13.31 19.89"}}, "polarised_downwards": {"outcome": "It stays polar, with 95% of the bulk's polarisation across its middle.", "between_the_outermost_cation_planes_A": 17.48, "barriers_at_the_bottom_and_top_eV": {"HSE06's edges on r²SCAN+rVV10's line-up": {"for_electrons": [1.85, 2.1], "for_holes": [3.96, 3.71]}, "r²SCAN+rVV10": {"for_electrons": [1.42, 1.67], "for_holes": [3.22, 2.97]}, "PBEsol": {"for_electrons": [1.19, 1.44], "for_holes": [2.89, 2.63]}, "LDA": {"for_electrons": [1.14, 1.4], "for_holes": [2.89, 2.63]}, "RPBE": {"for_electrons": [1.25, 1.49], "for_holes": [2.94, 2.7]}, "TASK": {"for_electrons": [1.74, 1.95], "for_holes": [3.64, 3.43]}, "PBEsol_on_a_finer_k-mesh": {"for_electrons": [1.21, 1.44], "for_holes": [2.87, 2.64]}}, "upward_field_in_the_film_MV_per_cm": {"r²SCAN+rVV10": 1.4, "PBEsol": 1.5, "LDA": 1.5, "RPBE": 1.4, "TASK": 1.2}, "r²SCAN+rVV10_in_the_middle": {"upward_polarisation_of_its_structure_at_no_field_uC_per_cm2": -52.2, "upward_displacement_field_uC_per_cm2": -51.6, "strain_across_the_film_percent": 0.0}, "r²SCAN+rVV10_cation_planes_from_the_bottom": {"height_A": [0.0, 2.49, 5.01, 7.54, 10.07, 12.61, 15.14, 17.48], "cations'_offset_above_their_layer's_anions_A": [null, -0.28, -0.29, -0.28, -0.28, -0.26, -0.22, null], "that_offset_in_the_bulk_A": [-0.29, -0.29, -0.29, -0.29, -0.29, -0.29, -0.29, -0.29], "states_at_the_Fermi_level_per_eV_and_cation": [0.15, 0.0078, 0.00059, 4.5e-05, 1.8e-05, 0.0003, 0.0034, 0.012], "nearest_phase_of_each_pair_of_neighbouring_layers": ["polar downwards", "polar downwards", "polar downwards", "polar downwards", "polar downwards", "polar downwards", "polar downwards, but distorted"], "cations'_mean_Bader_charge_e": [2.27, 2.66, 2.67, 2.67, 2.67, 2.67, 2.68, 2.78]}, "r²SCAN+rVV10_interfaces": {"bottom": {"outermost_cations_to_the_electrode's_first_plane_A": 2.57, "that_plane's_buckling_A": 0.31, "outermost_non-metals'_heights_beyond_those_cations_A": {"O": [0.28, 0.36, 0.48, 0.85, 0.85, 1.1]}, "contacts_from_the_film_to_the_electrode": [{"pair": "O–Mo", "per_nm2": 11.4, "shortest_and_mean_A": [2.1, 2.17]}, {"pair": "Hf–Mo", "per_nm2": 13.9, "shortest_and_mean_A": [2.79, 3.27]}, {"pair": "Zr–Mo", "per_nm2": 13.9, "shortest_and_mean_A": [2.79, 3.18]}], "the_film_is_reconstructed_here": "Its atoms under the outermost cations lie up to 0.9 Å from the bulk's sites.", "Bader_charge_of_the_electrode's_nearer_half_e_per_nm2": 0.44, "outermost_non-metals'_mean_Bader_charges_e": {"O": -1.26}, "search": "PET-MAD relaxed 192 structures, and DFT tried 4. In J/m² over the chosen one they had 0.17, 0.00, 0.04, 0.03 in r²SCAN+rVV10, roughly, and -0.03, 0.00, 0.01, 0.01 on PET-MAD."}, "top": {"outermost_cations_to_the_electrode's_first_plane_A": 2.75, "that_plane's_buckling_A": 0.38, "outermost_non-metals'_heights_beyond_those_cations_A": {"O": [0.83, 1.05, 1.32, 1.33, 1.43, 1.57]}, "contacts_from_the_film_to_the_electrode": [{"pair": "O–Mo", "per_nm2": 18.9, "shortest_and_mean_A": [2.1, 2.21]}, {"pair": "Si–Mo", "per_nm2": 7.6, "shortest_and_mean_A": [2.53, 2.92]}], "the_film_is_reconstructed_here": "Its atoms under the outermost cations lie up to 0.9 Å from the bulk's sites.", "Bader_charge_of_the_electrode's_nearer_half_e_per_nm2": 4.66, "outermost_non-metals'_mean_Bader_charges_e": {"O": -1.42}, "search": "PET-MAD relaxed 192 structures, and DFT tried 4. In J/m² over the chosen one they had 0.00, 0.25, 0.09, 0.20 in r²SCAN+rVV10, roughly, and 0.00, 0.07, 0.10, 0.10 on PET-MAD."}}, "r²SCAN+rVV10_structure": {"formula": "O96Si6Hf21Zr21Mo55", "cell_A": [[5.245, 0.0, 0.0], [0.005, 15.105, 0.0], [0.405, -3.329, 31.475]], "only_these_atoms_are_printed": "those from 0.7 Å inside the outermost cations' planes to 3.7 Å outside", "atoms_x_y_z_A": "Mo 2.83 0.58 -2.72; Mo 5.24 1.97 -2.71; Mo 0.93 11.56 -2.59; Mo 1.25 8.81 -2.59; Mo 2.23 3.31 -2.58; Mo 3.95 7.43 -2.57; Mo 3.85 10.20 -2.57; Mo 1.57 6.10 -2.57; Mo 4.56 4.81 -2.48; Mo 0.54 14.30 -2.46; Mo 3.23 12.84 -2.42; O 4.10 1.08 -1.10; O 3.80 8.78 -0.85; O 3.60 3.64 -0.85; O 1.16 8.95 -0.48; O 0.67 14.30 -0.36; O 3.24 13.18 -0.28; Zr 2.51 10.32 -0.10; Zr 2.49 5.19 -0.09; Hf 5.20 7.44 -0.08; Hf 5.15 12.48 -0.01; Zr 2.56 15.06 0.06; Hf 5.05 2.52 0.23; O 1.48 8.50 16.82; O 2.03 3.94 16.82; O 4.70 3.61 16.92; O 2.18 13.94 16.94; O 4.77 13.70 16.97; Si 0.30 9.65 17.19; Si 0.76 14.71 17.35; Si 3.21 2.90 17.52; Si 2.46 7.32 17.53; Si 0.53 4.88 17.60; Si 3.35 12.82 17.70; O 1.65 6.13 18.31; O 4.45 5.52 18.53; O 0.20 9.71 18.80; O 3.09 8.10 18.82; O 0.82 15.08 18.92; O 0.93 3.91 19.06; Mo 2.46 2.74 20.01; Mo 4.40 4.14 20.17; Mo 3.15 12.35 20.18; Mo 3.69 9.65 20.21; Mo 4.22 6.83 20.22; Mo 2.69 0.10 20.23; Mo 4.96 1.36 20.26; Mo 1.20 8.12 20.30; Mo 0.81 11.08 20.30; Mo 0.25 13.59 20.33; Mo 1.67 5.44 20.39"}}, "notes_on_the_results": {"doubts": ["With the film polarised upwards, the top face reacted in the search and isn't abrupt, as the electrode took 1 of the film's O in each cell, against 6 of its cations in a plane."]}, "run_times": ["r²SCAN+rVV10 relaxation of the film's bulk crystal in VASP (12 atoms): 974 s on 32 vCPUs (AMD EPYC).", "r²SCAN+rVV10, PBEsol, LDA, RPBE, TASK band edges of the film's bulk crystal in VASP (12 atoms): 110 s on 32 vCPUs (AMD EPYC).", "HSE06 band edges of the film's bulk crystal in VASP (12 atoms): 2,856 s on 32 vCPUs (AMD EPYC).", "r²SCAN+rVV10 Berry phases and PBEsol optical permittivity of the film's bulk crystal in VASP (12 atoms): 1,084 s on 32 vCPUs (AMD EPYC).", "r²SCAN+rVV10 relaxation of an electrode's bulk crystal in VASP (2 atoms): 164 s on 16 vCPUs (AMD EPYC).", "search for an interface's structure with the learned potential PET-MAD, 4 runs (127 atoms): 511 to 1,125 s each on 32 vCPUs (AMD EPYC, Intel Xeon).", "first relaxation of a capacitor with the learned potential PET-MAD, 18 runs (163 to 199 atoms): 17 to 36 s each on 8 vCPUs (AMD EPYC, Intel Xeon).", "r²SCAN+rVV10 relaxation of a capacitor in VASP, with steps from PET-MAD, 18 runs (163 to 199 atoms): 1,521 to 6,146 s each on 32 vCPUs (AMD EPYC, Intel Xeon).", "r²SCAN+rVV10 single point of a capacitor in VASP, with Bader charges by critic2, 3 runs (199 atoms): 1,406 to 2,092 s each on 32 vCPUs (Intel Xeon).", "PBEsol, LDA, RPBE single points of a capacitor in VASP, 3 runs (199 atoms): 1,450 to 2,089 s each on 32 vCPUs (AMD EPYC).", "PBEsol single point of a capacitor in VASP, 3 runs (199 atoms): 1,326 to 1,486 s each on 32 vCPUs (AMD EPYC).", "r²SCAN+rVV10 single point of a capacitor with spin in VASP, 3 runs (199 atoms): 2,730 to 5,026 s each on 32 vCPUs (AMD EPYC).", "TASK single point of a capacitor in VASP, 3 runs (199 atoms): 1,635 to 3,344 s each on 32 vCPUs (AMD EPYC).", "r²SCAN+rVV10 band edges and Berry phase of a crystal that repeats the film's middle in VASP, 3 runs (12 atoms): 76 to 111 s each on 32 vCPUs (AMD EPYC, Intel Xeon)."]}